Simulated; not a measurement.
{"formula": "Zr2RhIrBi2", "space_group": "Pm", "property": "Bader charges", "method": {"name": "r²SCAN, with Bader's analysis of the density", "program": "our DFT code", "known_error": "In our tests on over 100 crystals, our DFT code's and VASP's mean charges of an element differed by 0.01 e in the median, and by about 0.3 e at most, in perchlorates, where our DFT code's match a calculation with all the electrons."}, "notes": ["Sites are numbered by element in the order of the structure's list, and are given only where an element's atoms differ by 0.05 e or more.", "A Bader charge is not an oxidation state: in a salt it's usually smaller, and in an alloy it also counts how the atoms share the space.", "Our own script averages the atoms' charges, and gives any maximum of the density on a bond between two like atoms of a non-metal or metalloid to those atoms.", "The values leave out spin–orbit coupling."], "caution": "The crystal's structure or ground state is in some doubt; see the notes after the results.", "structure": {"cell": {"a": 7.871, "b": 4.544, "c": 15.067, "beta": 100.01}, "sites": [["Zr", "1a", 0, 0, 0], ["Zr", "1a", 0.249, 0, 0.749], ["Zr", "1a", 0.4984, 0, 0.4986], ["Zr", "1a", 0.7494, 0, 0.2493], ["Zr", "1b", 0.002, 0.5, 0.5001], ["Zr", "1b", 0.2513, 0.5, 0.2501], ["Zr", "1b", 0.5012, 0.5, 0.0001], ["Zr", "1b", 0.7519, 0.5, 0.7498], ["Rh", "1a", 0.0628, 0, 0.1879], ["Rh", "1a", 0.5632, 0, 0.6868], ["Rh", "1a", 0.8128, 0, 0.4366], ["Rh", "1b", 0.5635, 0.5, 0.1878], ["Ir", "1a", 0.3128, 0, 0.9371], ["Ir", "1b", 0.0625, 0.5, 0.687], ["Ir", "1b", 0.3124, 0.5, 0.4367], ["Ir", "1b", 0.8131, 0.5, 0.9369], ["Bi", "1a", 0.122, 0, 0.3737], ["Bi", "1a", 0.3755, 0, 0.1261], ["Bi", "1a", 0.6245, 0, 0.8732], ["Bi", "1a", 0.8719, 0, 0.623], ["Bi", "1b", 0.1261, 0.5, 0.8749], ["Bi", "1b", 0.3787, 0.5, 0.6255], ["Bi", "1b", 0.6282, 0.5, 0.3745], ["Bi", "1b", 0.8763, 0.5, 0.1261]], "relaxed_in": "r²SCAN", "starting_structure": "a calculated one from the Open Quantum Materials Database"}, "values": {"mean_charges_e": {"Zr": 1.65, "Rh": -1.32, "Ir": -1.67, "Bi": -0.15}, "charges_of_unlike_sites_e": {"Zr1": 1.67, "Zr2": 1.66, "Zr3": 1.65, "Zr4": 1.61, "Zr5": 1.65, "Zr6": 1.63, "Zr7": 1.67, "Zr8": 1.64, "Bi1": -0.14, "Bi2": -0.24, "Bi3": -0.07, "Bi4": -0.15, "Bi5": 0.01, "Bi6": -0.16, "Bi7": -0.22, "Bi8": -0.24}, "mean_basin_volumes_Å3": {"Zr": 15.3, "Rh": 22.7, "Ir": 25.8, "Bi": 26.8}}, "ground_state": {"method": "r²SCAN", "program": "our DFT code", "energy_above_hull_meV_per_atom": 0, "magnetic_order": "none"}, "notes_on_the_results": {"notes": ["The remaining notes are on the crystal's structure and ground state.", "The ground state's band edges weren't searched for again with spin–orbit coupling, so its gap with that may be too wide.", "Spin–orbit coupling narrows the gap in r²SCAN little, if at all. In our tests on such compounds of Pb, Bi or Po, that gap was typically 20 to 30% narrower than HSE06's, which may itself be too wide."]}, "run_times": {"this_property": ["Our DFT code, r²SCAN single point with Bader charges (24 atoms, 64 k-points): 62 s on 16 vCPUs (AMD EPYC)."]}}